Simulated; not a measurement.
{"formula": "Mn5Sn7", "space_group": "I4mm", "property": "surface energy and work function", "of": {"face": "(1 0 0)", "terminations": ["half a plane of Sn, with half a plane of Mn at 0.10 Å and Mn at 0.50 Å beneath it as cut", "half a plane of Mn, with half a plane of Sn at 0.10 Å and Mn3Sn3 at 1.99 Å beneath it as cut"]}, "method": {"name": "r²SCAN on a slab", "program": "dft", "known_error": "In our r²SCAN tests on four faces of Fe and Ni, work functions were 0.25 to 1.0 eV too low, and Fe's mean surface energy matched measurement; other magnets' are untested."}, "notes": ["The slab was started in the crystal's magnetic order, and no other was tried at the face.", "The surface stress is rough: in our test on one face of a metal, it went from 0.8 to 1.9 N/m with the mesh and the thickness.", "The moments are sizes, for each element's outermost atoms, however deep those lie. Each is within a sphere whose radius is about 0.4 of its atom's shortest bond, so a change in that bond at the face changes the value by that alone.", "The cut isn't flat, but goes round some atoms.", "The cut breaks 18.1 Mn–Sn (2.68 to 2.94 Å), 10.3 Sn–Sn (3.17 to 3.42 Å) and 2.6 Mn–Mn (2.81 Å) bonds per nm², for the two new faces together.", "The slab's two sides differ, so its energy and stress are their means, and any pair of numbers is in the order of the terminations.", "The slab is bare and stoichiometric. A learned potential (PET-OMat) chose its cut and starting positions, from which r²SCAN relaxed it, with its middle held. A reconstruction may have been missed, and no other thickness was tried.", "The values leave out spin–orbit coupling.", "The remaining notes are on the crystal's structure and ground state.", "r²SCAN puts grey tin, the reference for Sn, about 0.1 eV per atom too far below white tin, the metal (against the real difference in Mehl et al., arXiv:2010.07168). So a metal's formation energy can be about 0.1 eV too high for each Sn atom, as our fit to measured intermetallics also finds, with a wide scatter. That changes its energy above the hull only where elemental Sn is a competing phase.", "A non-collinear magnetic order, of which none was calculated, may be lower.", "r²SCAN can give a metal moments that are too large, or that the real one lacks, and can choose the wrong order.", "r²SCAN's large moments on Mn made several metals' volumes over 5% too large in our tests."], "caution": "The crystal's structure or ground state is in some doubt; see the notes after the results.", "values": {"mean_surface_energy_J_per_m2": 0.8, "work_function_eV": [4.33, 4.32], "mean_tensile_surface_stress_averaged_over_directions_N_per_m": 0.9, "outer_atoms_move_out_from_slab_middle_A": [{"Sn": -0.1}, {"Mn": -0.18}], "moment_within_spheres_of_topmost_atoms_μB": [{"Mn": 4.07}, {"Mn": 3.98}], "their_moment_within_spheres_in_the_crystal_μB": [{"Mn": 3.65}, {"Mn": 3.65}]}, "structure": {"cell": {"a": 8.767, "c": 6.633}, "sites": [["Mn", "2a", 0, 0, 0], ["Mn", "8d", 0.2267, 0, 0.2991], ["Sn", "2a", 0, 0, 0.5994], ["Sn", "4b", 0, 0.5, 0.043], ["Sn", "8c", 0.2157, 0.2157, 0.9664]], "relaxed_in": "r²SCAN", "starting_structure": "a calculated one from the Alexandria database", "slab": {"atoms": 72, "thickness_A": 13.2, "surface_cell": {"a": 8.77, "b": 13.27, "gamma": 90.0}}}, "ground_state": {"method": "r²SCAN", "program": "dft", "energy_above_hull_meV_per_atom": 79, "magnetic_order": "ferrimagnetic", "kind_of_order_is_decided_in_this_method": false}, "notes_on_the_results": {"notes": ["Another cut of this face gives 0.74 J/m², as the mean of its two sides.", "The remaining notes are on the crystal's structure and ground state.", "The magnetic order is undecided, since the lowest states are too close to rank with confidence."]}, "run_times": {"this_property": ["The learned potential PET-OMat, first guess at the structure, which DFT may not use (12 atoms): 12 s on 4 vCPUs (AMD EPYC).", "The learned potential PET-OMat, screening and relaxations of candidate slabs, 4 runs (at most 96 atoms): from 55 s (1 face) to 3.4 min (12 faces) on 16 vCPUs, summing to 6.5 min.", "r²SCAN relaxation in a fixed cell, 5 runs (spin-polarised, cell with vacuum): from 64 s (24 atoms, 36 k-points, 5 steps) to 15 min (72 atoms, 15 k-points, 10 steps) on 16 vCPUs, summing to 34 min.", "r²SCAN single point, 7 runs (spin-polarised): from 62 s (24 atoms, 64 k-points, cell with vacuum) to 8.3 min (48 atoms, 35 k-points, cell with vacuum) on 16 vCPUs, summing to 29 min.", "r²SCAN single point (12 atoms, 832 k-points, spin-polarised): 5.1 min on 4 vCPUs (Intel Xeon 6975P-C).", "r²SCAN single point, 3 runs (spin-polarised): from 2.6 min (12 atoms, 945 k-points) to 3.5 min (24 atoms, 495 k-points) on 16 vCPUs (AMD EPYC), summing to 9.5 min.", "r²SCAN single point (36 atoms, 63 k-points, spin-polarised, cell with vacuum): 8 s on one H100 GPU.", "r²SCAN relaxation in a fixed cell (36 atoms, 30 k-points, spin-polarised, cell with vacuum, 7 steps): 10 s on one H100 GPU.", "Together these used 21 vCPU-hours and 19 s of an H100.", "These runs were for 6 cuts of its faces together."]}}